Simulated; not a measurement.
{"formula": "Li2TeO4", "space_group": "P4_122", "property": "band gap", "method": {"name": "HSE06, without phonons or spin–orbit coupling, but for the values that name the coupling", "program": "dft"}, "notes": ["The change that spin–orbit coupling makes to the gap is from HSE06 made self-consistent with it.", "Coordinates of k are in the reciprocal axes of the conventional cell."], "structure": {"cell": {"a": 6.036, "c": 8.305}, "sites": [["Li", "4a", 0, 0.2076, 0], ["Li", "4c", 0.2455, 0.2455, 0.375], ["Te", "4b", 0.5, 0.2299, 0], ["O", "8d", 0.0309, 0.2683, 0.7446], ["O", "8d", 0.2751, 0.4808, 0.9841]], "relaxed_in": "r²SCAN", "starting_structure": "a calculated one from the Materials Project"}, "values": {"band_gap_eV": 4.43, "gap_type": "direct", "valence_top_at": "Γ", "conduction_bottom_at": "Γ", "least_direct_gap_eV": 4.43, "band_gap_with_spin_orbit_eV": 4.43, "least_direct_gap_with_spin_orbit_eV": 4.43}, "ground_state": {"method": "r²SCAN", "program": "dft", "energy_above_hull_meV_per_atom": 0, "band_gap_eV": 3.26, "band_gap_with_spin_orbit_eV": 3.27, "magnetic_order": "none"}, "notes_on_the_results": {"notes": ["The valence bands are as high at a point near k = (0, 0, 0.33), to within 0.01 eV."], "on_the_method": {"known_error": "In our tests on crystals other than halides to which it gave 4 to 6 eV, HSE06 missed 14 measured band gaps by 0.4 eV on average, nearly always too narrow, and 28 edges of absorption by as much, either way."}}, "run_times": {"this_property": ["HSE06 single point with band energies, 2 runs (28 atoms): 30 s (3×3×3 k-mesh, bands at 5 k-points) and 44 s (18 k-points, bands at 1 k-point) on 16 vCPUs.", "HSE06+SOC single point with band energies (28 atoms, 18 k-points, bands at 1 k-point): 2.1 min on 32 vCPUs (AMD EPYC).", "Together these used 87 vCPU-minutes."]}}